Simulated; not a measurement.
{"formula": "GaGeMoO6", "space_group": "P4_2nm", "property": "magnetic ordering temperature, exchange couplings and magnons", "method": {"name": "r²SCAN+U (U = 2.7 eV on Mo) fit to collinear orders' energies, with a classical Monte Carlo", "program": "The DFT code and UppASD 6.0.2", "known_error": "On oxides and fluorides with a U it was mostly too low, and came within a quarter of the measured ordering temperature for 7 of 9 in our first test but only 1 of 11 in a second, where it gave 0.1 to 2 times the measured one, and it was far too high for a ferromagnetic iodide."}, "notes": ["The couplings are from the energies of collinear orders, with the relaxed crystal held. 14 runs were made, in cells of up to 36 atoms. The k-meshes have 24 to 75 points.", "The magnons are from linear spin-wave theory without anisotropy.", "The Curie–Weiss temperature is much rougher than an ordering temperature, and can have the wrong sign where couplings compete.", "A coupling's neighbours are the number of such pairs that an atom of its first site has, on average.", "With the same couplings, quantum spins S would have mean-field and Curie–Weiss temperatures (S + 1)/S times as large as these classical ones.", "With a U the couplings and magnons may still be too strong. Classical spins order too low, which can hide that in the temperature.", "The remaining notes are on the crystal's structure and ground state.", "The gap in r²SCAN+U may be too narrow, but a U on Mo or W can also open a gap in a crystal that is really a metal.", "r²SCAN+U can choose the wrong magnetic order, or give one to a crystal that really has none.", "A U can give moments to a compound with one d electron that really has none, as it does the metal SrVO₃, and VO₂, whose ions really pair."], "values": {"neel_temperature_K": 41, "mean_field_temperature_K": 53, "curie_weiss_temperature_K": -54, "model_keeps_the_order": true, "magnon_bandwidth_meV": 28, "fastest_magnon_speed_km_per_s": 19, "slowest_magnon_speed_km_per_s": 9.5, "mean_spins_with_what_they_induce_μB": {"Mo": 1.0}, "chief_couplings": [{"pair": "Mo–Mo", "distance_Å": 5.52, "neighbours": 8, "spins": "opposed", "J_meV": -1.74}, {"pair": "Mo–Mo", "distance_Å": 9.02, "neighbours": 2, "spins": "parallel", "J_meV": -0.08}]}, "structure": {"cell": {"a": 4.493, "c": 9.019}, "sites": [["Ga", "2a", 0, 0, 0], ["Ge", "2a", 0, 0, 0.3344], ["Mo", "2a", 0, 0, 0.6669], ["O", "4c", 0.1924, 0.1924, 0.4959], ["O", "4c", 0.1955, 0.1955, 0.1739], ["O", "4c", 0.203, 0.203, 0.8348]], "relaxed_in": "r²SCAN+U (U = 2.7 eV on Mo)", "starting_structure": "a calculated one from the Alexandria database"}, "ground_state": {"method": "r²SCAN+U", "program": "dft", "energy_above_hull_meV_per_atom": 6, "magnetic_order": "antiferromagnetic"}, "notes_on_the_results": {"notes": ["They are fitted to E = −Σ J e·e over pairs of unit vectors, so a positive J favours parallel spins. There are 5 couplings, out to 9.0 Å, which take in those of longer bonds. Of the couplings, 2 are too small to tell from none, and taken as none. The fit has no separate term for 3 bonds within that reach. The fit misses the energies by 0.07 meV per spin, where those energies span 14 meV per spin.", "All of one atom's couplings add up to: Mo +13.7 meV. In such a sum each counts as positive where it favours this order. In the model, parallel spins lie 14 meV per spin above this order, with the structure held.", "In the model this order is stable against every small turn, so no spiral, canting or other order lies lower."]}, "run_times": {"this_property": ["r²SCAN+U single point, 9 runs (spin-polarised): from 20 s (18 atoms, 75 k-points) to 57 s (36 atoms, 24 k-points) on 4 vCPUs (AMD EPYC), summing to 6.1 min.", "r²SCAN+U single point, 5 runs (36 atoms, spin-polarised): from 11 s (24 k-points) to 31 s (32 k-points) on 16 vCPUs (AMD EPYC), summing to 98 s.", "UppASD, classical Heisenberg Monte Carlo temperature scan with the model's ground state and spin waves (2 spins and 10 couplings per cell, supercells of some thousands of spins): 21 s on 16 vCPUs (AMD EPYC).", "Together these used 56 vCPU-minutes."]}}